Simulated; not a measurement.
{"material": "amorphous Be₀.₉Ta₀.₁O₁.₁₅ on 4H-SiC", "family": "amorphous insulators on GaN and silicon carbide", "design": {"channel": "4H-SiC", "host": "Be", "guest": "Ta", "share": 0.1, "nitrogen": 0}, "what": "one periodic stack of amorphous Be₀.₉Ta₀.₁O₁.₁₅ and 4H-SiC(0001), with two interfaces", "formula": "Be54Ta6C120H24O81Si120", "method": "Quenched from the melt with the learned potential PET-MAD, and partly relaxed in r²SCAN with the channel's inner planes held. The barriers use this stack's line-up, HSE06 edges for the channel, and dielectric-dependent PBE0 edges for the vibrating glass. The channel is two mirrored halves, whose backs are capped with hydrogen and face each other across a gap.", "check_against_measurements": {"summary": "Barriers for holes were compared with 18 photoemission values from three groups, mostly of simple oxides on GaN. A change of insulator within one group's values was 0.63 eV off, against 1.03 eV for predicting no change, but among the metal oxides alone it was hardly better than predicting no change. Barriers for electrons failed the same check (1.6 eV off, no better than no change), and oxynitrides, the interface's own dipole and the other properties are unchecked.", "properties": {"barrier for holes": {"bar": "missed, with an error in a change of 0.63 eV, where 0.5 was allowed and predicting no change gives 1.03", "least_change_taken_as_resolved": "0.65 eV"}}, "failed": {"barrier for electrons": "an error in a change of 1.63 eV, against a bar of 0.50 and 1.60 for predicting no change"}}, "known_limit": "Against 12 measured cases on GaN and SiC, ten of this method's conduction edges were within about 0.8 eV, as often high as low. MgO's was about 3 eV too low, and that of an oxide of Al and Ti 1.5 eV too high. So a change in the barrier for electrons between insulators was no better than predicting none.", "caveats": ["By our own rule, a cell is partly crystallised if its cations' strongest Bragg peak is over half a perfect crystal's. Glassy ones have 0.15 to 0.4 of it, and some lie between.", "The hybrid's gaps of these glasses can miss those of real films by about 2 eV either way. Silica's is 9.9 eV against a measured 8.9 (Afanas'ev and Stesmans, 2000), and MgO's barriers on GaN are 2.3 eV for holes and 0.1 for electrons, against a measured 1.2 and 2.8 (Supardan and colleagues, 2019)."], "quench_ps": 14.4, "partly_crystallised": false, "strongest_bragg_peak_of_the_cations": 0.174, "barriers_ev": {"electrons": 1.606, "holes": 2.841}, "r2scan_gap_at_one_k_point_ev": 2.936, "largest_force_left_ev_angstrom": 0.08, "structure_from_learned_potential": {"lattice_angstrom": [[9.228, 5.328, 0.0], [-9.228, 5.328, 0.0], [0.0, 0.0, 44.088]], "sites_fractional": [["Si", 0.0008, 0.5022, 0.6223], ["Si", 0.1643, 0.8379, 0.6206], ["Si", 0.997, 0.0038, 0.6203], ["Si", 0.1596, 0.3356, 0.6211], ["Si", 0.3385, 0.6691, 0.6249], ["Si", 0.3338, 0.1703, 0.6207], ["Si", 0.4971, 0.5022, 0.6231], ["Si", 0.6711, 0.837, 0.6224], ["Si", 0.4918, 0.9965, 0.6225], ["Si", 0.6692, 0.3379, 0.6217], ["Si", 0.829, 0.6664, 0.6209], ["Si", 0.8291, 0.1704, 0.6222], ["C", 0.17, 0.6703, 0.6092], ["C", 0.3319, 0.0031, 0.6064], ["C", 0.1662, 0.1705, 0.6077], ["C", 0.3295, 0.5011, 0.6084], ["C", 0.501, 0.8347, 0.6088], ["C", 0.5014, 0.3372, 0.6082], ["C", 0.6634, 0.6676, 0.6072], ["C", 0.8325, 0.0054, 0.6069], ["C", 0.6603, 0.1661, 0.6084], ["C", 0.8348, 0.5022, 0.607], ["C", 0.996, 0.8355, 0.6072], ["C", 0.9958, 0.3349, 0.6066], ["Si", 0.1678, 0.667, 0.5654], ["Si", 0.3336, 0.0006, 0.5642], ["Si", 0.1665, 0.1674, 0.5644], ["Si", 0.3326, 0.5008, 0.5651], ["Si", 0.5, 0.8333, 0.5653], ["Si", 0.5007, 0.3343, 0.5649], ["Si", 0.6657, 0.6667, 0.5647], ["Si", 0.8329, 0.0009, 0.5645], ["Si", 0.6652, 0.1662, 0.565], ["Si", 0.8337, 0.5001, 0.5645], ["Si", 0.9989, 0.8335, 0.5644], ["Si", 0.9991, 0.3335, 0.5644], ["C", 0.1667, 0.5, 0.5503], ["C", 0.3333, 0.8333, 0.5503], ["C", 0.1667, 1.0, 0.5503], ["C", 0.3333, 0.3333, 0.5503], ["C", 0.5, 0.6667, 0.5503], ["C", 0.5, 0.1667, 0.5503], ["C", 0.6667, 0.5, 0.5503], ["C", 0.8333, 0.8333, 0.5503], ["C", 0.6667, 1.0, 0.5503], ["C", 0.8333, 0.3333, 0.5503], ["C", 0.0, 0.6667, 0.5503], ["C", 0.0, 0.1667, 0.5503], ["Si", 0.1667, 0.5, 0.5074], ["Si", 0.3333, 0.8333, 0.5074], ["Si", 0.1667, 1.0, 0.5074], ["Si", 0.3333, 0.3333, 0.5074], ["Si", 0.5, 0.6667, 0.5074], ["Si", 0.5, 0.1667, 0.5074], ["Si", 0.6667, 0.5, 0.5074], ["Si", 0.8333, 0.8333, 0.5074], ["Si", 0.6667, 1.0, 0.5074], ["Si", 0.8333, 0.3333, 0.5074], ["Si", 0.0, 0.6667, 0.5074], ["Si", 0.0, 0.1667, 0.5074], ["C", 0.1667, 0.6667, 0.4931], ["C", 0.3333, 0.0, 0.4931], ["C", 0.1667, 0.1667, 0.4931], ["C", 0.3333, 0.5, 0.4931], ["C", 0.5, 0.8333, 0.4931], ["C", 0.5, 0.3333, 0.4931], ["C", 0.6667, 0.6667, 0.4931], ["C", 0.8333, 0.0, 0.4931], ["C", 0.6667, 0.1667, 0.4931], ["C", 0.8333, 0.5, 0.4931], ["C", 0.0, 0.8333, 0.4931], ["C", 0.0, 0.3333, 0.4931], ["Si", 0.1667, 0.6667, 0.4502], ["Si", 0.3333, 0.0, 0.4502], ["Si", 0.1667, 0.1667, 0.4502], ["Si", 0.3333, 0.5, 0.4502], ["Si", 0.5, 0.8333, 0.4502], ["Si", 0.5, 0.3333, 0.4502], ["Si", 0.6667, 0.6667, 0.4502], ["Si", 0.8333, 0.0, 0.4502], ["Si", 0.6667, 0.1667, 0.4502], ["Si", 0.8333, 0.5, 0.4502], ["Si", 0.0, 0.8333, 0.4502], ["Si", 0.0, 0.3333, 0.4502], ["C", 1.0, 0.5, 0.4361], ["C", 0.1667, 0.8333, 0.4361], ["C", 0.0, 0.0, 0.4361], ["C", 0.1667, 0.3333, 0.4361], ["C", 0.3333, 0.6667, 0.4361], ["C", 0.3333, 0.1667, 0.4361], ["C", 0.5, 0.5, 0.4361], ["C", 0.6667, 0.8333, 0.4361], ["C", 0.5, 1.0, 0.4361], ["C", 0.6667, 0.3333, 0.4361], ["C", 0.8333, 0.6667, 0.4361], ["C", 0.8333, 0.1667, 0.4361], ["Si", 1.0, 0.5, 0.3931], ["Si", 0.1667, 0.8333, 0.3931], ["Si", 0.0, 0.0, 0.3931], ["Si", 0.1667, 0.3333, 0.3931], ["Si", 0.3333, 0.6667, 0.3931], ["Si", 0.3333, 0.1667, 0.3931], ["Si", 0.5, 0.5, 0.3931], ["Si", 0.6667, 0.8333, 0.3931], ["Si", 0.5, 1.0, 0.3931], ["Si", 0.6667, 0.3333, 0.3931], ["Si", 0.8333, 0.6667, 0.3931], ["Si", 0.8333, 0.1667, 0.3931], ["C", 0.1667, 0.6667, 0.3788], ["C", 0.3333, 0.0, 0.3788], ["C", 0.1667, 0.1667, 0.3788], ["C", 0.3333, 0.5, 0.3788], ["C", 0.5, 0.8333, 0.3788], ["C", 0.5, 0.3333, 0.3788], ["C", 0.6667, 0.6667, 0.3788], ["C", 0.8333, 0.0, 0.3788], ["C", 0.6667, 0.1667, 0.3788], ["C", 0.8333, 0.5, 0.3788], ["C", 0.0, 0.8333, 0.3788], ["C", 0.0, 0.3333, 0.3788], ["H", 0.1667, 0.6667, 0.3546], ["H", 0.3333, 0.0, 0.3546], ["H", 0.1667, 0.1667, 0.3546], ["H", 0.3333, 0.5, 0.3546], ["H", 0.5, 0.8333, 0.3546], ["H", 0.5, 0.3333, 0.3546], ["H", 0.6667, 0.6667, 0.3546], ["H", 0.8333, 0.0, 0.3546], ["H", 0.6667, 0.1667, 0.3546], ["H", 0.8333, 0.5, 0.3546], ["H", 0.0, 0.8333, 0.3546], ["H", 0.0, 0.3333, 0.3546], ["Si", 0.0068, 0.5024, 0.9985], ["Si", 0.1706, 0.8389, 0.9999], ["Si", 0.0036, 0.004, 0.0015], ["Si", 0.1659, 0.3324, 0.0022], ["Si", 0.3377, 0.6706, 0.9981], ["Si", 0.3409, 0.1707, 0.0022], ["Si", 0.5054, 0.4995, 0.0009], ["Si", 0.6624, 0.8291, 0.9996], ["Si", 0.5012, 0.0034, 0.9993], ["Si", 0.6698, 0.3351, 0.999], ["Si", 0.836, 0.6756, 0.0006], ["Si", 0.8357, 0.1745, 0.9982], ["C", 0.1698, 0.67, 0.013], ["C", 0.3365, 0.0019, 0.0152], ["C", 0.1709, 0.1682, 0.0153], ["C", 0.3361, 0.5014, 0.0132], ["C", 0.5019, 0.8374, 0.0139], ["C", 0.5057, 0.3356, 0.0156], ["C", 0.6678, 0.6681, 0.0155], ["C", 0.8327, 0.0019, 0.0123], ["C", 0.6685, 0.1689, 0.0135], ["C", 0.8377, 0.5046, 0.012], ["C", 0.0034, 0.837, 0.0148], ["C", 0.0011, 0.3362, 0.0152], ["Si", 0.1672, 0.6671, 0.0564], ["Si", 0.334, 0.9999, 0.0575], ["Si", 0.1674, 0.1668, 0.0578], ["Si", 0.334, 0.5007, 0.0567], ["Si", 0.5003, 0.8342, 0.0567], ["Si", 0.5013, 0.3338, 0.0577], ["Si", 0.6667, 0.6669, 0.0576], ["Si", 0.8326, 0.0004, 0.0564], ["Si", 0.6669, 0.1669, 0.0566], ["Si", 0.8341, 0.5006, 0.0563], ["Si", 0.0006, 0.8338, 0.0574], ["Si", 0.9997, 0.3339, 0.0573], ["C", 0.1667, 0.5, 0.0713], ["C", 0.3333, 0.8333, 0.0713], ["C", 0.1667, 1.0, 0.0713], ["C", 0.3333, 0.3333, 0.0713], ["C", 0.5, 0.6667, 0.0713], ["C", 0.5, 0.1667, 0.0713], ["C", 0.6667, 0.5, 0.0713], ["C", 0.8333, 0.8333, 0.0713], ["C", 0.6667, 1.0, 0.0713], ["C", 0.8333, 0.3333, 0.0713], ["C", 0.0, 0.6667, 0.0713], ["C", 0.0, 0.1667, 0.0713], ["Si", 0.1667, 0.5, 0.1142], ["Si", 0.3333, 0.8333, 0.1142], ["Si", 0.1667, 1.0, 0.1142], ["Si", 0.3333, 0.3333, 0.1142], ["Si", 0.5, 0.6667, 0.1142], ["Si", 0.5, 0.1667, 0.1142], ["Si", 0.6667, 0.5, 0.1142], ["Si", 0.8333, 0.8333, 0.1142], ["Si", 0.6667, 1.0, 0.1142], ["Si", 0.8333, 0.3333, 0.1142], ["Si", 0.0, 0.6667, 0.1142], ["Si", 0.0, 0.1667, 0.1142], ["C", 0.1667, 0.6667, 0.1285], ["C", 0.3333, 0.0, 0.1285], ["C", 0.1667, 0.1667, 0.1285], ["C", 0.3333, 0.5, 0.1285], ["C", 0.5, 0.8333, 0.1285], ["C", 0.5, 0.3333, 0.1285], ["C", 0.6667, 0.6667, 0.1285], ["C", 0.8333, 0.0, 0.1285], ["C", 0.6667, 0.1667, 0.1285], ["C", 0.8333, 0.5, 0.1285], ["C", 0.0, 0.8333, 0.1285], ["C", 0.0, 0.3333, 0.1285], ["Si", 0.1667, 0.6667, 0.1713], ["Si", 0.3333, 0.0, 0.1713], ["Si", 0.1667, 0.1667, 0.1713], ["Si", 0.3333, 0.5, 0.1713], ["Si", 0.5, 0.8333, 0.1713], ["Si", 0.5, 0.3333, 0.1713], ["Si", 0.6667, 0.6667, 0.1713], ["Si", 0.8333, 0.0, 0.1713], ["Si", 0.6667, 0.1667, 0.1713], ["Si", 0.8333, 0.5, 0.1713], ["Si", 0.0, 0.8333, 0.1713], ["Si", 0.0, 0.3333, 0.1713], ["C", 1.0, 0.5, 0.1855], ["C", 0.1667, 0.8333, 0.1855], ["C", 0.0, 0.0, 0.1855], ["C", 0.1667, 0.3333, 0.1855], ["C", 0.3333, 0.6667, 0.1855], ["C", 0.3333, 0.1667, 0.1855], ["C", 0.5, 0.5, 0.1855], ["C", 0.6667, 0.8333, 0.1855], ["C", 0.5, 1.0, 0.1855], ["C", 0.6667, 0.3333, 0.1855], ["C", 0.8333, 0.6667, 0.1855], ["C", 0.8333, 0.1667, 0.1855], ["Si", 1.0, 0.5, 0.2284], ["Si", 0.1667, 0.8333, 0.2284], ["Si", 0.0, 0.0, 0.2284], ["Si", 0.1667, 0.3333, 0.2284], ["Si", 0.3333, 0.6667, 0.2284], ["Si", 0.3333, 0.1667, 0.2284], ["Si", 0.5, 0.5, 0.2284], ["Si", 0.6667, 0.8333, 0.2284], ["Si", 0.5, 1.0, 0.2284], ["Si", 0.6667, 0.3333, 0.2284], ["Si", 0.8333, 0.6667, 0.2284], ["Si", 0.8333, 0.1667, 0.2284], ["C", 0.1667, 0.6667, 0.2427], ["C", 0.3333, 0.0, 0.2427], ["C", 0.1667, 0.1667, 0.2427], ["C", 0.3333, 0.5, 0.2427], ["C", 0.5, 0.8333, 0.2427], ["C", 0.5, 0.3333, 0.2427], ["C", 0.6667, 0.6667, 0.2427], ["C", 0.8333, 0.0, 0.2427], ["C", 0.6667, 0.1667, 0.2427], ["C", 0.8333, 0.5, 0.2427], ["C", 0.0, 0.8333, 0.2427], ["C", 0.0, 0.3333, 0.2427], ["H", 0.1667, 0.6667, 0.267], ["H", 0.3333, 0.0, 0.267], ["H", 0.1667, 0.1667, 0.267], ["H", 0.3333, 0.5, 0.267], ["H", 0.5, 0.8333, 0.267], ["H", 0.5, 0.3333, 0.267], ["H", 0.6667, 0.6667, 0.267], ["H", 0.8333, 0.0, 0.267], ["H", 0.6667, 0.1667, 0.267], ["H", 0.8333, 0.5, 0.267], ["H", 0.0, 0.8333, 0.267], ["H", 0.0, 0.3333, 0.267], ["O", 0.3535, 0.6814, 0.9621], ["O", 0.3687, 0.8934, 0.7627], ["Be", 0.3175, 0.3828, 0.8389], ["O", 0.0189, 0.4873, 0.9616], ["Ta", 0.3104, 0.1517, 0.8927], ["O", 0.2175, 0.713, 0.8106], ["O", 0.4894, 0.0935, 0.8071], ["O", 0.155, 0.3002, 0.7594], ["Be", 0.602, 0.2193, 0.8804], ["O", 0.737, 0.256, 0.7111], ["O", 0.4597, 0.9751, 0.66], ["Be", 0.4922, 0.7723, 0.9441], ["Be", 0.3931, 0.044, 0.8354], ["Be", 0.0787, 0.1705, 0.6739], ["O", 0.6924, 0.0211, 0.8035], ["Be", 0.4457, 0.518, 0.7312], ["Be", 0.2545, 0.649, 0.8406], ["O", 0.6573, 0.6463, 0.9159], ["Be", 0.002, 0.5421, 0.9281], ["O", 0.6974, 0.8534, 0.7526], ["O", 0.8574, 0.8435, 0.861], ["O", 0.3296, 0.1619, 0.6584], ["O", 0.859, 0.4233, 0.9138], ["Be", 0.188, 0.6631, 0.8848], ["O", 0.7052, 0.4858, 0.7986], ["O", 0.5337, 0.4926, 0.9642], ["Be", 0.1207, 0.1631, 0.9492], ["Be", 0.0556, 0.4059, 0.6772], ["Be", 0.9073, 0.8445, 0.8267], ["O", 0.3503, 0.3204, 0.8665], ["Be", 0.3344, 0.0139, 0.9523], ["O", 0.8195, 0.6533, 0.6575], ["Be", 0.4214, 0.9183, 0.7287], ["Be", 0.722, 0.6722, 0.7022], ["O", 0.9902, 0.0165, 0.6582], ["O", 0.1354, 0.0376, 0.8714], ["O", 0.1191, 0.6846, 0.9135], ["Be", 0.9477, 0.8568, 0.9467], ["O", 0.7397, 0.7636, 0.8116], ["Be", 0.4145, 0.5518, 0.6825], ["Be", 0.0431, 0.0104, 0.7191], ["O", 0.2072, 0.5759, 0.7609], ["O", 0.8328, 0.6984, 0.7584], ["O", 0.4846, 0.0087, 0.9618], ["O", 0.2976, 0.9976, 0.9175], ["O", 0.1307, 0.3231, 0.6589], ["O", 0.6975, 0.8464, 0.6587], ["O", 0.9635, 0.7401, 0.8145], ["Ta", 0.2696, 0.474, 0.788], ["Be", 0.417, 0.8194, 0.683], ["O", 0.7123, 0.3564, 0.861], ["O", 0.0498, 0.3277, 0.9156], ["O", 0.0297, 0.648, 0.7304], ["O", 0.4534, 0.0947, 0.716], ["O", 0.2874, 0.8244, 0.7039], ["Ta", 0.3068, 0.0094, 0.6846], ["O", 0.5235, 0.8729, 0.7116], ["Be", 0.2083, 0.3656, 0.9155], ["O", 0.6918, 0.3507, 0.6597], ["O", 0.0042, 0.4925, 0.6592], ["O", 0.8225, 0.1839, 0.6591], ["O", 0.3396, 0.7513, 0.8689], ["Be", 0.8527, 0.3788, 0.8796], ["Be", 0.4926, 0.8209, 0.8816], ["O", 0.3493, 0.5061, 0.9074], ["O", 0.2083, 0.2136, 0.92], ["O", 0.0149, 0.0107, 0.9638], ["O", 0.6363, 0.1671, 0.9112], ["Be", 0.8461, 0.8435, 0.7451], ["Ta", 0.1381, 0.1283, 0.7806], ["O", 0.6058, 0.3256, 0.7548], ["Ta", 0.5112, 0.4999, 0.894], ["O", 0.0943, 0.1659, 0.7072], ["Be", 0.8815, 0.329, 0.7266], ["Be", 0.5949, 0.233, 0.7266], ["Be", 0.1596, 0.3265, 0.7217], ["Be", 0.9514, 0.2123, 0.8915], ["O", 0.6282, 0.847, 0.8616], ["O", 0.1016, 0.5512, 0.859], ["Be", 0.1385, 0.0089, 0.8381], ["Be", 0.5533, 0.0179, 0.9272], ["O", 0.4355, 0.7055, 0.7886], ["Be", 0.9759, 0.9418, 0.889], ["O", 0.6569, 0.3293, 0.9615], ["O", 0.0579, 0.3837, 0.8085], ["O", 0.5839, 0.5739, 0.856], ["O", 0.1691, 0.8615, 0.6568], ["Be", 0.6468, 0.1335, 0.8066], ["O", 0.9146, 0.2847, 0.8648], ["O", 0.9007, 0.4018, 0.759], ["O", 0.2809, 0.0915, 0.7713], ["O", 0.7593, 0.5502, 0.7083], ["O", 0.2626, 0.2938, 0.809], ["O", 0.4862, 0.4989, 0.6593], ["O", 0.1359, 0.3027, 0.9657], ["Be", 0.139, 0.8357, 0.9231], ["O", 0.8452, 0.846, 0.7074], ["O", 0.8333, 0.7106, 0.9639], ["O", 0.3153, 0.4517, 0.7104], ["Be", 0.6664, 0.6589, 0.9504], ["Be", 0.8256, 0.6602, 0.7931], ["O", 0.903, 0.0495, 0.8931], ["Be", 0.0037, 0.3273, 0.9494], ["O", 0.2314, 0.9481, 0.8277], ["Be", 0.7454, 0.2504, 0.6762], ["O", 0.4477, 0.1228, 0.8661], ["O", 0.0063, 0.8634, 0.916], ["Be", 0.7667, 0.5115, 0.6751], ["O", 0.3108, 0.5227, 0.8306], ["Be", 0.0687, 0.5303, 0.7405], ["Be", 0.8747, 0.6248, 0.7331], ["O", 0.03, 0.0159, 0.8156], ["Be", 0.6857, 0.737, 0.8517], ["O", 0.7665, 0.2976, 0.8051], ["Be", 0.5686, 0.4308, 0.7726], ["O", 0.1821, 0.8688, 0.9634], ["Be", 0.7861, 0.9395, 0.8727], ["O", 0.1417, 0.9412, 0.7117], ["O", 0.5671, 0.6467, 0.7114], ["O", 0.4969, 0.3249, 0.9134], ["Be", 0.9252, 0.3549, 0.7913], ["O", 0.0388, 0.3925, 0.7133], ["Be", 0.7438, 0.3797, 0.7751], ["Be", 0.6047, 0.8025, 0.7217], ["O", 0.8449, 0.2057, 0.9616], ["Be", 0.5118, 0.3328, 0.9502], ["Be", 0.841, 0.9009, 0.6748], ["Be", 0.2998, 0.7412, 0.7798], ["Be", 0.7194, 0.3913, 0.827], ["O", 0.3624, 0.1772, 0.965], ["Be", 0.376, 0.0223, 0.7805], ["Be", 0.0322, 0.4029, 0.8442], ["O", 0.4534, 0.4812, 0.766], ["O", 0.5213, 0.8693, 0.916], ["Ta", 0.6319, 0.8353, 0.7921], ["O", 0.6361, 0.7911, 0.9628], ["Be", 0.7385, 0.2969, 0.9331], ["Be", 0.1272, 0.7851, 0.8172], ["O", 0.9904, 0.9927, 0.7538], ["O", 0.3647, 0.6717, 0.6627], ["Be", 0.1381, 0.7896, 0.7169]]}, "structure_after_r2scan": {"lattice_angstrom": [[9.228, 5.328, 0.0], [-9.228, 5.328, 0.0], [0.0, 0.0, 44.088]], "sites_fractional": [["Si", 0.0003, 0.4991, 0.6223], ["Si", 0.1639, 0.8338, 0.6207], ["Si", 0.9969, 0.0008, 0.6199], ["Si", 0.1601, 0.3329, 0.6208], ["Si", 0.3392, 0.6655, 0.6242], ["Si", 0.3339, 0.1664, 0.6206], ["Si", 0.4957, 0.4967, 0.6223], ["Si", 0.6713, 0.8339, 0.622], ["Si", 0.4921, 0.9928, 0.6218], ["Si", 0.6686, 0.3326, 0.6215], ["Si", 0.8251, 0.6617, 0.6214], ["Si", 0.8294, 0.1656, 0.6217], ["C", 0.1694, 0.667, 0.6093], ["C", 0.3312, 0.9993, 0.6063], ["C", 0.1667, 0.1677, 0.6078], ["C", 0.3293, 0.4976, 0.6079], ["C", 0.5015, 0.8318, 0.6084], ["C", 0.5013, 0.3327, 0.6079], ["C", 0.6621, 0.664, 0.607], ["C", 0.8326, 0.0019, 0.6065], ["C", 0.6607, 0.1623, 0.6081], ["C", 0.8341, 0.4997, 0.6074], ["C", 0.9945, 0.8309, 0.6078], ["C", 0.9958, 0.3322, 0.6067], ["Si", 0.1677, 0.6664, 0.5654], ["Si", 0.3334, 0.0, 0.5641], ["Si", 0.1667, 0.1671, 0.5644], ["Si", 0.3324, 0.5001, 0.5649], ["Si", 0.5002, 0.8328, 0.5651], ["Si", 0.5007, 0.3333, 0.5647], ["Si", 0.6656, 0.6661, 0.5646], ["Si", 0.8329, 0.0004, 0.5642], ["Si", 0.6652, 0.1655, 0.5648], ["Si", 0.8336, 0.4999, 0.5646], ["Si", 0.9984, 0.8325, 0.5646], ["Si", 0.9991, 0.3332, 0.5643], ["C", 0.1667, 0.5, 0.5503], ["C", 0.3333, 0.8333, 0.5503], ["C", 0.1667, 1.0, 0.5503], ["C", 0.3333, 0.3333, 0.5503], ["C", 0.5, 0.6667, 0.5503], ["C", 0.5, 0.1667, 0.5503], ["C", 0.6667, 0.5, 0.5503], ["C", 0.8333, 0.8333, 0.5503], ["C", 0.6667, 1.0, 0.5503], ["C", 0.8333, 0.3333, 0.5503], ["C", 0.0, 0.6667, 0.5503], ["C", 0.0, 0.1667, 0.5503], ["Si", 0.1667, 0.5, 0.5074], ["Si", 0.3333, 0.8333, 0.5074], ["Si", 0.1667, 1.0, 0.5074], ["Si", 0.3333, 0.3333, 0.5074], ["Si", 0.5, 0.6667, 0.5074], ["Si", 0.5, 0.1667, 0.5074], ["Si", 0.6667, 0.5, 0.5074], ["Si", 0.8333, 0.8333, 0.5074], ["Si", 0.6667, 1.0, 0.5074], ["Si", 0.8333, 0.3333, 0.5074], ["Si", 0.0, 0.6667, 0.5074], ["Si", 0.0, 0.1667, 0.5074], ["C", 0.1667, 0.6667, 0.4931], ["C", 0.3333, 0.0, 0.4931], ["C", 0.1667, 0.1667, 0.4931], ["C", 0.3333, 0.5, 0.4931], ["C", 0.5, 0.8333, 0.4931], ["C", 0.5, 0.3333, 0.4931], ["C", 0.6667, 0.6667, 0.4931], ["C", 0.8333, 0.0, 0.4931], ["C", 0.6667, 0.1667, 0.4931], ["C", 0.8333, 0.5, 0.4931], ["C", 0.0, 0.8333, 0.4931], ["C", 0.0, 0.3333, 0.4931], ["Si", 0.1667, 0.6667, 0.4502], ["Si", 0.3333, 0.0, 0.4502], ["Si", 0.1667, 0.1667, 0.4502], ["Si", 0.3333, 0.5, 0.4502], ["Si", 0.5, 0.8333, 0.4502], ["Si", 0.5, 0.3333, 0.4502], ["Si", 0.6667, 0.6667, 0.4502], ["Si", 0.8333, 0.0, 0.4502], ["Si", 0.6667, 0.1667, 0.4502], ["Si", 0.8333, 0.5, 0.4502], ["Si", 0.0, 0.8333, 0.4502], ["Si", 0.0, 0.3333, 0.4502], ["C", 1.0, 0.5, 0.4361], ["C", 0.1667, 0.8333, 0.4361], ["C", 0.0, 0.0, 0.4361], ["C", 0.1667, 0.3333, 0.4361], ["C", 0.3333, 0.6667, 0.4361], ["C", 0.3333, 0.1667, 0.4361], ["C", 0.5, 0.5, 0.4361], ["C", 0.6667, 0.8333, 0.4361], ["C", 0.5, 1.0, 0.4361], ["C", 0.6667, 0.3333, 0.4361], ["C", 0.8333, 0.6667, 0.4361], ["C", 0.8333, 0.1667, 0.4361], ["Si", 1.0, 0.5, 0.3931], ["Si", 0.1667, 0.8333, 0.3931], ["Si", 0.0, 0.0, 0.3931], ["Si", 0.1667, 0.3333, 0.3931], ["Si", 0.3333, 0.6667, 0.3931], ["Si", 0.3333, 0.1667, 0.3931], ["Si", 0.5, 0.5, 0.3931], ["Si", 0.6667, 0.8333, 0.3931], ["Si", 0.5, 1.0, 0.3931], ["Si", 0.6667, 0.3333, 0.3931], ["Si", 0.8333, 0.6667, 0.3931], ["Si", 0.8333, 0.1667, 0.3931], ["C", 0.1667, 0.6667, 0.3788], ["C", 0.3333, 0.0, 0.3788], ["C", 0.1667, 0.1667, 0.3788], ["C", 0.3333, 0.5, 0.3788], ["C", 0.5, 0.8333, 0.3788], ["C", 0.5, 0.3333, 0.3788], ["C", 0.6667, 0.6667, 0.3788], ["C", 0.8333, 0.0, 0.3788], ["C", 0.6667, 0.1667, 0.3788], ["C", 0.8333, 0.5, 0.3788], ["C", 0.0, 0.8333, 0.3788], ["C", 0.0, 0.3333, 0.3788], ["H", 0.1667, 0.6667, 0.3546], ["H", 0.3333, 0.0, 0.3546], ["H", 0.1667, 0.1667, 0.3546], ["H", 0.3333, 0.5, 0.3546], ["H", 0.5, 0.8333, 0.3546], ["H", 0.5, 0.3333, 0.3546], ["H", 0.6667, 0.6667, 0.3546], ["H", 0.8333, 0.0, 0.3546], ["H", 0.6667, 0.1667, 0.3546], ["H", 0.8333, 0.5, 0.3546], ["H", 0.0, 0.8333, 0.3546], ["H", 0.0, 0.3333, 0.3546], ["Si", 0.005, 0.5001, 0.9983], ["Si", 0.1684, 0.836, 0.9999], ["Si", 0.0017, 0.0016, 0.0015], ["Si", 0.1652, 0.3314, 0.002], ["Si", 0.3364, 0.6689, 0.998], ["Si", 0.3386, 0.1687, 0.0022], ["Si", 0.5037, 0.4978, 0.0008], ["Si", 0.6615, 0.8276, 0.9997], ["Si", 0.5, 0.0016, 0.9993], ["Si", 0.6686, 0.3332, 0.9989], ["Si", 0.8344, 0.6731, 0.0004], ["Si", 0.8345, 0.1711, 0.9984], ["C", 0.1683, 0.6679, 0.0127], ["C", 0.3348, 0.0001, 0.0149], ["C", 0.1694, 0.1667, 0.0152], ["C", 0.3351, 0.5, 0.0131], ["C", 0.5008, 0.8358, 0.0138], ["C", 0.5041, 0.3337, 0.0153], ["C", 0.6666, 0.6662, 0.0153], ["C", 0.8316, 0.9997, 0.0124], ["C", 0.6674, 0.1672, 0.0133], ["C", 0.8364, 0.5028, 0.0117], ["C", 0.0019, 0.8349, 0.0147], ["C", 0.0004, 0.3345, 0.015], ["Si", 0.167, 0.6667, 0.0563], ["Si", 0.3337, 0.9996, 0.0573], ["Si", 0.1672, 0.1664, 0.0577], ["Si", 0.3337, 0.5003, 0.0566], ["Si", 0.5001, 0.8341, 0.0567], ["Si", 0.5011, 0.3334, 0.0576], ["Si", 0.6665, 0.6665, 0.0575], ["Si", 0.8323, 0.9999, 0.0564], ["Si", 0.6666, 0.1665, 0.0566], ["Si", 0.8339, 0.5003, 0.0562], ["Si", 0.0003, 0.8333, 0.0573], ["Si", 0.9997, 0.3337, 0.0572], ["C", 0.1667, 0.5, 0.0713], ["C", 0.3333, 0.8333, 0.0713], ["C", 0.1667, 1.0, 0.0713], ["C", 0.3333, 0.3333, 0.0713], ["C", 0.5, 0.6667, 0.0713], ["C", 0.5, 0.1667, 0.0713], ["C", 0.6667, 0.5, 0.0713], ["C", 0.8333, 0.8333, 0.0713], ["C", 0.6667, 1.0, 0.0713], ["C", 0.8333, 0.3333, 0.0713], ["C", 0.0, 0.6667, 0.0713], ["C", 0.0, 0.1667, 0.0713], ["Si", 0.1667, 0.5, 0.1142], ["Si", 0.3333, 0.8333, 0.1142], ["Si", 0.1667, 1.0, 0.1142], ["Si", 0.3333, 0.3333, 0.1142], ["Si", 0.5, 0.6667, 0.1142], ["Si", 0.5, 0.1667, 0.1142], ["Si", 0.6667, 0.5, 0.1142], ["Si", 0.8333, 0.8333, 0.1142], ["Si", 0.6667, 1.0, 0.1142], ["Si", 0.8333, 0.3333, 0.1142], ["Si", 0.0, 0.6667, 0.1142], ["Si", 0.0, 0.1667, 0.1142], ["C", 0.1667, 0.6667, 0.1285], ["C", 0.3333, 0.0, 0.1285], ["C", 0.1667, 0.1667, 0.1285], ["C", 0.3333, 0.5, 0.1285], ["C", 0.5, 0.8333, 0.1285], ["C", 0.5, 0.3333, 0.1285], ["C", 0.6667, 0.6667, 0.1285], ["C", 0.8333, 0.0, 0.1285], ["C", 0.6667, 0.1667, 0.1285], ["C", 0.8333, 0.5, 0.1285], ["C", 0.0, 0.8333, 0.1285], ["C", 0.0, 0.3333, 0.1285], ["Si", 0.1667, 0.6667, 0.1713], ["Si", 0.3333, 0.0, 0.1713], ["Si", 0.1667, 0.1667, 0.1713], ["Si", 0.3333, 0.5, 0.1713], ["Si", 0.5, 0.8333, 0.1713], ["Si", 0.5, 0.3333, 0.1713], ["Si", 0.6667, 0.6667, 0.1713], ["Si", 0.8333, 0.0, 0.1713], ["Si", 0.6667, 0.1667, 0.1713], ["Si", 0.8333, 0.5, 0.1713], ["Si", 0.0, 0.8333, 0.1713], ["Si", 0.0, 0.3333, 0.1713], ["C", 1.0, 0.5, 0.1855], ["C", 0.1667, 0.8333, 0.1855], ["C", 0.0, 0.0, 0.1855], ["C", 0.1667, 0.3333, 0.1855], ["C", 0.3333, 0.6667, 0.1855], ["C", 0.3333, 0.1667, 0.1855], ["C", 0.5, 0.5, 0.1855], ["C", 0.6667, 0.8333, 0.1855], ["C", 0.5, 1.0, 0.1855], ["C", 0.6667, 0.3333, 0.1855], ["C", 0.8333, 0.6667, 0.1855], ["C", 0.8333, 0.1667, 0.1855], ["Si", 1.0, 0.5, 0.2284], ["Si", 0.1667, 0.8333, 0.2284], ["Si", 0.0, 0.0, 0.2284], ["Si", 0.1667, 0.3333, 0.2284], ["Si", 0.3333, 0.6667, 0.2284], ["Si", 0.3333, 0.1667, 0.2284], ["Si", 0.5, 0.5, 0.2284], ["Si", 0.6667, 0.8333, 0.2284], ["Si", 0.5, 1.0, 0.2284], ["Si", 0.6667, 0.3333, 0.2284], ["Si", 0.8333, 0.6667, 0.2284], ["Si", 0.8333, 0.1667, 0.2284], ["C", 0.1667, 0.6667, 0.2427], ["C", 0.3333, 0.0, 0.2427], ["C", 0.1667, 0.1667, 0.2427], ["C", 0.3333, 0.5, 0.2427], ["C", 0.5, 0.8333, 0.2427], ["C", 0.5, 0.3333, 0.2427], ["C", 0.6667, 0.6667, 0.2427], ["C", 0.8333, 0.0, 0.2427], ["C", 0.6667, 0.1667, 0.2427], ["C", 0.8333, 0.5, 0.2427], ["C", 0.0, 0.8333, 0.2427], ["C", 0.0, 0.3333, 0.2427], ["H", 0.1667, 0.6667, 0.267], ["H", 0.3333, 0.0, 0.267], ["H", 0.1667, 0.1667, 0.267], ["H", 0.3333, 0.5, 0.267], ["H", 0.5, 0.8333, 0.267], ["H", 0.5, 0.3333, 0.267], ["H", 0.6667, 0.6667, 0.267], ["H", 0.8333, 0.0, 0.267], ["H", 0.6667, 0.1667, 0.267], ["H", 0.8333, 0.5, 0.267], ["H", 0.0, 0.8333, 0.267], ["H", 0.0, 0.3333, 0.267], ["O", 0.3521, 0.6797, 0.9619], ["O", 0.3746, 0.8805, 0.7616], ["Be", 0.3191, 0.3721, 0.8382], ["O", 0.0144, 0.4821, 0.9612], ["Ta", 0.3068, 0.1458, 0.8928], ["O", 0.2213, 0.7044, 0.8095], ["O", 0.4882, 0.0728, 0.8076], ["O", 0.1603, 0.2874, 0.7587], ["Be", 0.5968, 0.2115, 0.8796], ["O", 0.741, 0.2416, 0.7107], ["O", 0.4617, 0.9695, 0.6594], ["Be", 0.4916, 0.771, 0.9443], ["Be", 0.3903, 0.0291, 0.8358], ["Be", 0.0822, 0.1677, 0.6734], ["O", 0.6972, 0.0098, 0.7999], ["Be", 0.4578, 0.508, 0.7299], ["Be", 0.2578, 0.6405, 0.8395], ["O", 0.6522, 0.6452, 0.9157], ["Be", 0.0009, 0.5351, 0.9273], ["O", 0.6993, 0.8346, 0.7506], ["O", 0.8569, 0.8359, 0.8606], ["O", 0.3315, 0.1548, 0.6585], ["O", 0.855, 0.4202, 0.9128], ["Be", 0.1904, 0.6564, 0.8838], ["O", 0.7087, 0.473, 0.7977], ["O", 0.5315, 0.4905, 0.964], ["Be", 0.1237, 0.1601, 0.9498], ["Be", 0.0579, 0.4037, 0.6769], ["Be", 0.9052, 0.8305, 0.8263], ["O", 0.3493, 0.3141, 0.8665], ["Be", 0.3303, 0.0096, 0.9525], ["O", 0.806, 0.6403, 0.6585], ["Be", 0.4271, 0.9052, 0.7275], ["Be", 0.7373, 0.6601, 0.6952], ["O", 0.9914, 0.0152, 0.6577], ["O", 0.1338, 0.0314, 0.8711], ["O", 0.1194, 0.6777, 0.9124], ["Be", 0.9495, 0.8534, 0.9468], ["O", 0.7406, 0.7531, 0.8107], ["Be", 0.4241, 0.5432, 0.6826], ["Be", 0.0459, 0.9996, 0.7182], ["O", 0.2109, 0.5627, 0.7603], ["O", 0.8401, 0.6877, 0.7579], ["O", 0.4812, 0.0055, 0.9616], ["O", 0.2967, 0.9921, 0.9174], ["O", 0.1311, 0.3203, 0.6587], ["O", 0.7005, 0.8419, 0.6583], ["O", 0.9633, 0.7263, 0.8147], ["Ta", 0.2735, 0.4612, 0.7872], ["Be", 0.4213, 0.8106, 0.682], ["O", 0.7086, 0.3455, 0.8602], ["O", 0.0451, 0.3233, 0.9156], ["O", 0.0394, 0.6404, 0.7307], ["O", 0.4582, 0.0836, 0.7156], ["O", 0.2934, 0.8161, 0.703], ["Ta", 0.3107, 0.0027, 0.6841], ["O", 0.5294, 0.86, 0.7104], ["Be", 0.2039, 0.3612, 0.9163], ["O", 0.694, 0.3393, 0.6595], ["O", 0.999, 0.4877, 0.6596], ["O", 0.8231, 0.1725, 0.6586], ["O", 0.3423, 0.7465, 0.8677], ["Be", 0.8469, 0.3684, 0.8793], ["Be", 0.4939, 0.8179, 0.8814], ["O", 0.3437, 0.5003, 0.907], ["O", 0.2041, 0.2088, 0.9196], ["O", 0.0147, 0.0075, 0.9636], ["O", 0.6325, 0.1631, 0.9107], ["Be", 0.8493, 0.8292, 0.7437], ["Ta", 0.1407, 0.1136, 0.7802], ["O", 0.6084, 0.3098, 0.7545], ["Ta", 0.5075, 0.4964, 0.8941], ["O", 0.0994, 0.1575, 0.7066], ["Be", 0.8854, 0.3167, 0.7263], ["Be", 0.5994, 0.2201, 0.7261], ["Be", 0.1674, 0.3172, 0.7214], ["Be", 0.9486, 0.2059, 0.8917], ["O", 0.6295, 0.8434, 0.8614], ["O", 0.1069, 0.5433, 0.858], ["Be", 0.1371, 0.9974, 0.8381], ["Be", 0.5494, 0.0145, 0.9273], ["O", 0.4379, 0.6913, 0.7875], ["Be", 0.976, 0.9355, 0.8888], ["O", 0.6532, 0.3266, 0.9612], ["O", 0.0585, 0.3693, 0.8083], ["O", 0.5818, 0.5686, 0.8559], ["O", 0.1686, 0.8549, 0.6571], ["Be", 0.6472, 0.1175, 0.8062], ["O", 0.9127, 0.2776, 0.8647], ["O", 0.9017, 0.3866, 0.7589], ["O", 0.2824, 0.0744, 0.7716], ["O", 0.7738, 0.54, 0.7075], ["O", 0.2666, 0.2814, 0.8085], ["O", 0.4823, 0.4848, 0.6582], ["O", 0.1374, 0.3011, 0.9652], ["Be", 0.1388, 0.8283, 0.9229], ["O", 0.8531, 0.8396, 0.7058], ["O", 0.8316, 0.7078, 0.9636], ["O", 0.3226, 0.4435, 0.7104], ["Be", 0.6643, 0.6576, 0.9505], ["Be", 0.8297, 0.6468, 0.7924], ["O", 0.9028, 0.0435, 0.8927], ["Be", 0.9993, 0.3206, 0.9497], ["O", 0.2283, 0.9335, 0.8287], ["Be", 0.7425, 0.2339, 0.6757], ["O", 0.4428, 0.1157, 0.8658], ["O", 0.0066, 0.8577, 0.9158], ["Be", 0.7832, 0.4985, 0.6747], ["O", 0.3135, 0.5121, 0.8295], ["Be", 0.0751, 0.5198, 0.7396], ["Be", 0.8833, 0.615, 0.7328], ["O", 0.0297, 0.0021, 0.8149], ["Be", 0.6836, 0.7309, 0.8517], ["O", 0.766, 0.2819, 0.8048], ["Be", 0.5732, 0.4171, 0.7718], ["O", 0.1784, 0.8636, 0.9631], ["Be", 0.7872, 0.9336, 0.8723], ["O", 0.1471, 0.9317, 0.7121], ["O", 0.5764, 0.633, 0.7081], ["O", 0.4936, 0.322, 0.9136], ["Be", 0.9253, 0.3372, 0.791], ["O", 0.0432, 0.3854, 0.713], ["Be", 0.7464, 0.3641, 0.7744], ["Be", 0.6134, 0.7886, 0.7188], ["O", 0.8446, 0.1979, 0.9618], ["Be", 0.5076, 0.3305, 0.9505], ["Be", 0.8441, 0.9031, 0.6745], ["Be", 0.3036, 0.7286, 0.7789], ["Be", 0.7192, 0.3776, 0.8261], ["O", 0.3572, 0.1742, 0.9647], ["Be", 0.3802, 0.0069, 0.78], ["Be", 0.0333, 0.3932, 0.8439], ["O", 0.4622, 0.4708, 0.7647], ["O", 0.5201, 0.8668, 0.9157], ["Ta", 0.6345, 0.8221, 0.7899], ["O", 0.6343, 0.7895, 0.9628], ["Be", 0.7305, 0.2976, 0.932], ["Be", 0.1275, 0.7723, 0.8173], ["O", 0.9925, 0.9817, 0.753], ["O", 0.3674, 0.6665, 0.6618], ["Be", 0.1468, 0.7822, 0.717]]}, "definitions": "The barrier for holes is the channel's valence edge less the insulator's, and that for electrons is the insulator's conduction edge less the channel's. By our own rule, the glass's valence edge passes over one filled level for every 20 anions, which in oxides usually puts it 0.2 to 0.7 eV under the highest, and with nitrogen can put it further. Its conduction edge passes over up to as many empty levels that are spread over fewer than ten atoms.", "run_times": ["r²SCAN and HSE06 on the channel's crystal (8 atoms): 8 s on 16 vCPUs (Intel Xeon).", "melt, quench and vibrations of the glass with PET-MAD, 6 runs (139 atoms): 3,179 to 5,063 s each on 4 vCPUs (AMD EPYC).", "r²SCAN relaxation of the glass in the DFT code, 6 runs (139 atoms): 66 to 471 s each on 16 vCPUs (AMD EPYC, Intel Xeon).", "levels of the glass in the DFT code, once with HSE06 and twice with dielectric-dependent PBE0, 6 runs (139 atoms): 142 to 279 s each on 16 vCPUs (AMD EPYC, Intel Xeon).", "melt and quench of the insulator on the channel with PET-MAD, 10 runs (309 atoms): 1,184 to 1,861 s each on 16 vCPUs (AMD EPYC, Intel Xeon).", "r²SCAN relaxation of the stack in the DFT code, 10 runs (405 atoms): 203 to 634 s each on 16 vCPUs (Intel Xeon)."]}